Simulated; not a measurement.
{"formula": "WMo3Te2Se6", "space_group": "P3m1", "property": "relaxed structure and formation energy", "method": {"name": "r²SCAN+rVV10", "program": "dft", "known_error": "On layered crystals in our tests, it missed measured formation enthalpies by 0.08 eV per atom and volumes by 1.9% on average. Its competing phases and elements may have used any of our builds. Put on one zero, their energies agreed within 0.13 meV per atom in nine of ten, but about one magnetic run in fifty ended in another state."}, "notes": ["A learned potential took the relaxation's first steps, and DFT finished it. No distortion of lower symmetry was looked for, except any that an order of spins or orbitals brings, so the crystal may be unstable against one.", "The values with spin–orbit coupling rest on a further run, with no atom moved. All the others leave it out.", "The hull is built from a list of measured and predicted phases of these elements, in the same method. Most of those were relaxed by a learned potential and then loosely by DFT, which in a few left the potential's cell as it was.", "In our tests the cohesive energies of 22 transition metals missed by 0.4 eV per atom on average, and a compound carries its elements' errors in proportion.", "A label such as Mo1 counts that element's sites, in the structure's order.", "The formation energy is relative to bcc W, bcc Mo, trigonal Te and trigonal Se.", "Without spin–orbit coupling, a narrow gap in r²SCAN+rVV10 of a compound of Sb, Te, Hg or Tl can be too wide as well as too narrow."], "caution": "Some of these results are doubtful; see the notes after them.", "values": {"formation_energy_eV_per_atom": -0.583, "energy_above_hull_meV_per_atom": 25, "cohesive_energy_eV_per_atom": 4.55, "band_gap_eV": 0.63, "gap_is_direct": false, "least_direct_gap_eV": 0.75, "density_g_per_cm3": 7.62, "volume_Å3_per_atom": 21.81, "magnetic_order": "none", "formation_energy_with_spin_orbit_eV_per_atom": -0.574, "band_gap_with_spin_orbit_eV": 0.62, "least_direct_gap_with_spin_orbit_eV": 0.64, "dimensions_of_bonding": 2, "is_polar": true, "nearest_neighbours_Å": {"Mo–Se": 2.54, "W–Se": 2.54, "Mo–Te": 2.69}, "neighbours": {"W": "6 Se at 2.54 Å and 6 W at 3.36 Å [WSe₆ trigonal prism]", "Mo1 and Mo2": "6 Se at 2.54 Å and 6 Mo at 3.36 Å [MoSe₆ trigonal prism]", "Mo3": "6 Te at 2.69 Å and 6 Mo at 3.36 Å [MoTe₆ trigonal prism]", "Te1 and Te2": "3 Mo at 2.69 Å", "Se1, Se2, Se4 and Se5": "3 Mo at 2.54 Å", "Se3 and Se6": "3 W at 2.54 Å"}, "lowest_mixture_of_other_formulas": [{"formula": "MoSe2", "space_group": "R3m", "share_of_atoms": 0.375, "formation_energy_eV_per_atom": -0.754, "structure_is_from": "the Materials Project"}, {"formula": "W2MoSe6", "space_group": "Cmcm", "share_of_atoms": 0.375, "formation_energy_eV_per_atom": -0.663, "structure_is_from": "our own calculations"}, {"formula": "MoTe2", "space_group": "P6_3/mmc", "share_of_atoms": 0.25, "formation_energy_eV_per_atom": -0.306, "structure_is_from": "the Materials Project"}], "energy_above_that_mixture_meV_per_atom": 25}, "structure": {"cell": {"a": 3.358, "c": 26.798}, "sites": [["W", "1a", 0, 0, 0], ["Mo", "1a", 0, 0, 0.4854], ["Mo", "1b", "1/3", "2/3", 0.243], ["Mo", "1b", "1/3", "2/3", 0.7423], ["Te", "1a", 0, 0, 0.6726], ["Te", "1a", 0, 0, 0.8119], ["Se", "1a", 0, 0, 0.1818], ["Se", "1a", 0, 0, 0.3042], ["Se", "1b", "1/3", "2/3", 0.0614], ["Se", "1b", "1/3", "2/3", 0.4243], ["Se", "1b", "1/3", "2/3", 0.5467], ["Se", "1b", "1/3", "2/3", 0.9386]], "relaxed_in": "r²SCAN+rVV10", "before_relaxation": {"source": "a calculated one from the Alexandria database", "space_group": "P3m1", "cell": {"a": 3.378, "c": 28.702}, "sites": [["W", "1a", 0, 0, 0], ["Mo", "1a", 0, 0, 0.4877], ["Mo", "1b", "1/3", "2/3", 0.2453], ["Mo", "1b", "1/3", "2/3", 0.7427], ["Te", "1a", 0, 0, 0.6771], ["Te", "1a", 0, 0, 0.8083], ["Se", "1a", 0, 0, 0.1877], ["Se", "1a", 0, 0, 0.303], ["Se", "1b", "1/3", "2/3", 0.0579], ["Se", "1b", "1/3", "2/3", 0.4301], ["Se", "1b", "1/3", "2/3", 0.5454], ["Se", "1b", "1/3", "2/3", 0.9421]]}}, "notes_on_the_results": {"notes": ["With a gap as narrow as this crystal's, r²SCAN+rVV10 can put the wrong valley lowest, as it does in Ge.", "Through its 6 Se, W shares edges with 6 W. Through their 6 Se, Mo1 and Mo2 each share edges with 6 Mo. Through its 6 Te, Mo3 shares edges with 6 Mo.", "The strongest bonds, judged by their lengths, form layers, and the shortest contact between those is Se–Se at 3.76 Å.", "Another structure of this formula, one from the Materials Project in space group P-6m2, is level with the crystal, and has nearly the same volume.", "No moments survive from a start with parallel spins.", "The band gap is indirect, from M to K. The least direct gap lies at K."]}, "run_times": {"relaxation_and_ground_state": ["The learned potential PET-MAD, first guess at the structure, which DFT may not use (12 atoms): 14 s on 4 vCPUs (AMD EPYC).", "r²SCAN+rVV10 single point, 3 runs (12 atoms): from 13 s (64 k-points) to 33 s (288 k-points) on 4 vCPUs (AMD EPYC), summing to 70 s.", "r²SCAN+rVV10 relaxation, 3 runs (12 atoms): from 11 s (225 k-points, 2 steps) to 22 s (81 k-points, 8 steps) on 16 vCPUs (AMD EPYC), summing to 45 s.", "r²SCAN+rVV10 single point with band energies (12 atoms, 144 k-points, bands at 66 k-points): 16 s on 16 vCPUs (AMD EPYC).", "r²SCAN+rVV10 single point with band energies (12 atoms, 144 k-points, bands at 19 k-points): 29 s on 4 vCPUs (AMD EPYC).", "r²SCAN+rVV10+SOC single point with band energies (12 atoms, 64 k-points, bands at 9 k-points): 22 s on 16 vCPUs (AMD EPYC).", "Together these used 30 vCPU-minutes."]}}